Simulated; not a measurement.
{"guest": "I", "face": "ScSi(010)", "about": "I in place of Sc, from the face inwards. That bears on whether it gathers at the face of a growing film of ScSi, or is buried in it. The face was cut from the crystal with a = 3.98, b = 9.87, c = 3.66 Å, with Sc outermost.", "method": "Plane-wave PAW DFT in VASP 6.6.1, with its usual datasets at 450 eV. rev-vdW-DF2 made the structures, from the proposals of the learned potential PET-MAD. RPBE, BEEF-vdW and r²SCAN+rVV10 are single points on those, with all lengths scaled to each one's own lattice. The face is an ideal one, in a small cell with no other defect, and energies are electronic unless they say otherwise. The slab is Sc24Si24, 12.5 Å thick with its lowest 16 atoms held, in a cell of 0.58 nm² by 26.1 Å. Its k-mesh is 3×3 for structures and 4×4 shifted for energies, which are extrapolated from a Gaussian smearing of 0.2 eV, and have a dipole correction. The slab's runs have no spin, and each state was tested for a magnet from one start in rev-vdW-DF2. Against rev-vdW-DF2's, lengths are +1.2% in RPBE, +0.1% in BEEF-vdW, +0.2% in r²SCAN+rVV10. The guest is counted from HI less ½ H2, in the gas, and the atom that it replaces from solid Sc, which needn't be in equilibrium with this compound.", "search": "One Sc atom was replaced in each of 3 of its planes. At each site, PET-MAD relaxed 32 starts up to 1.5 Å off the site, and DFT the lowest one or two that stayed within 2.4 Å of it and left the other atoms on theirs. Any structure in which whole planes of the film had slid was set aside, even if lower, since these values are for the unfaulted film. The guest may be lower between the atoms, on top of the face, or where a neighbour has filled the site, none of which is sought here, and nor is any barrier.", "known_errors": ["Our check against measurements, mostly quoted ones, had only lone atoms in pure metals, with no halogen and only two on a lattice site. It added the interstitials' zero-point energies. For the deepest H's energy against the enthalpy of solution in the bulk, in 14 cases (H), rev-vdW-DF2 was off by a mean 0.11 eV (24% of their mean size), and by 21% in the changes between them, which met our mark. The first figure is 42% in RPBE, 52% in BEEF-vdW and 23% in r²SCAN+rVV10. For the face's state against the deepest, beside the enthalpy of segregation, in 15 cases (C, S, Si and H), rev-vdW-DF2 was off by a mean 0.29 eV (23% of their mean size), and by 56% in the changes between them, which missed our mark. The first figure is 25% in RPBE, 25% in BEEF-vdW and 30% in r²SCAN+rVV10. Those on a lattice site were off by 0.70 eV (50%) and 0.75 eV (79%), against measurements that we had marked beforehand as weak.", "In random samples, the differences between a case's states and tops moved by a mean 0.01 eV (1% of their mean size) and at most 0.10 eV, in 174 cases, with two more k-points each way in rev-vdW-DF2. Lone atoms' formation energies then moved by a mean 0.01 eV (1% of their mean size) and at most 0.14 eV, in 171 cases. The Bader charges' grid wasn't tested.", "Our DFT code, a second code with its own datasets, differed on the energies between states and tops by a mean 0.02 eV (1% of their mean size) and at most 0.14 eV, in 122 cases, and in r²SCAN+rVV10 by a mean 0.02 eV (1% of their mean size) and at most 0.15 eV, in 122 cases. It didn't repeat the formation energies.", "On lattice sites, a larger slab moved those differences in rev-vdW-DF2 by a mean 0.11 eV (13% of their mean size) and at most 0.53 eV, in 18 cases, and the formation energies by a mean 0.09 eV (5% of their mean size) and at most 0.59 eV, in 20 cases.", "Between the atoms, a larger slab moved those differences in rev-vdW-DF2 by a mean 0.08 eV (4% of their mean size) and at most 0.37 eV, in 9 cases, and the formation energies by a mean 0.05 eV (4% of their mean size) and at most 0.20 eV, in 9 cases.", "With three times the starts, on the same potential, 1 of 119 states and 1 of 15 tops were new or over 0.05 eV lower."], "sites": [{"site_under_the_outermost_atoms_Å": 0.0, "outcome": "No minimum was found with the guest on that site. DFT's starts ended 2 with the guest over 2.4 Å from the site."}, {"site_under_the_outermost_atoms_Å": 2.6, "the_guest_lies": "in the site", "formation_energy_eV": {"rev-vdW-DF2": 3.75, "RPBE": 4.33, "BEEF-vdW": 4.13, "r²SCAN+rVV10": 4.22, "range": "0.58 eV, 14% of their mean size", "signs": "agree"}, "energy_over_that_at_4.8_Å_eV": {"rev-vdW-DF2": -0.02, "RPBE": -0.02, "BEEF-vdW": -0.04, "r²SCAN+rVV10": -0.04, "range": "0.02 eV, of values near zero", "signs": "too near zero to tell"}, "in_rev-vdW-DF2": {"move_off_the_site_Å": 0.63, "height_over_the_clean_face's_outermost_atoms_Å": -3.26, "nearest_neighbours_Å": {"Si": [2.57, 3.09, 3.09, 3.09, 3.09], "Sc": [3.05, 3.05, 3.05, 3.05]}, "bader_charge_e": -0.62, "largest_move_of_a_film_atom_Å": 0.44, "it_and_its_neighbours_Å": "I 0.00 0.00 -3.26; Si 0.00 0.00 -5.82; Sc 1.95 -1.80 -4.76; Sc 1.95 1.81 -4.76; Sc -1.95 -1.80 -4.76; Sc -1.95 1.81 -4.75; Si 2.03 -1.88 -1.89; Si -2.03 -1.88 -1.89; Si 2.03 1.89 -1.89; Si -2.03 1.89 -1.89"}}, {"site_under_the_outermost_atoms_Å": 4.8, "the_guest_lies": "in the site", "formation_energy_eV": {"rev-vdW-DF2": 3.78, "RPBE": 4.36, "BEEF-vdW": 4.17, "r²SCAN+rVV10": 4.26, "range": "0.58 eV, 14% of their mean size", "signs": "agree"}, "in_rev-vdW-DF2": {"move_off_the_site_Å": 0.8, "height_over_the_clean_face's_outermost_atoms_Å": -4.03, "nearest_neighbours_Å": {"Si": [2.61, 3.08, 3.08, 3.09, 3.09], "Sc": [3.01, 3.02, 3.03, 3.03]}, "bader_charge_e": -0.64, "largest_move_of_a_film_atom_Å": 0.66, "it_and_its_neighbours_Å": "I 0.00 0.00 -4.03; Si 0.00 -0.02 -1.41; Sc 1.93 1.79 -2.56; Sc -1.94 1.79 -2.56; Sc 1.93 -1.81 -2.56; Sc -1.93 -1.81 -2.56; Si -2.01 1.86 -5.44; Si 2.01 1.86 -5.44; Si -2.01 -1.88 -5.44; Si 2.01 -1.88 -5.44"}}], "doubts": ["Some of these results are doubtful; see the notes after them."], "notes_on_the_results": {"doubts": ["The state at 4.8 Å may be a magnet, as its test with spin gave no usable energy.", "The state at 4.8 Å isn't the lowest that was found. A structure with one of the film's atoms moved by over 1.5 Å lies 0.92 eV lower, in rev-vdW-DF2 on the structures' mesh, and such structures weren't sought for themselves."]}, "run_times": ["rev-vdW-DF2 single points on a crystal at several volumes in VASP, 2 runs (2 to 4 atoms): 442 to 665 s each on 16 vCPUs (AMD EPYC).", "RPBE single points on a crystal at several volumes in VASP, 2 runs (2 to 4 atoms): 56 to 237 s each on 16 vCPUs (AMD EPYC).", "BEEF-vdW single points on a crystal at several volumes in VASP, 2 runs (2 to 4 atoms): 589 to 801 s each on 16 vCPUs (AMD EPYC, Intel Xeon).", "r²SCAN+rVV10 single points on a crystal at several volumes in VASP, 2 runs (2 to 4 atoms): 231 to 716 s each on 16 vCPUs (AMD EPYC, Intel Xeon).", "a search with the learned potential PET-MAD, 4 runs (48 atoms): 39 to 86 s each on 16 vCPUs (AMD EPYC).", "rev-vdW-DF2 relaxation of a slab in VASP, with the learned potential PET-MAD choosing the steps, 7 runs (48 atoms): 479 to 3,058 s each on 16 vCPUs (AMD EPYC, Intel Xeon).", "rev-vdW-DF2 single point on a slab in VASP, with Bader's charges by critic2, 3 runs (48 atoms): 394 to 429 s each on 16 vCPUs (Intel Xeon).", "RPBE, BEEF-vdW and r²SCAN+rVV10 single points on a slab in VASP, 3 runs (48 atoms): 854 to 1,396 s each on 16 vCPUs (AMD EPYC, Intel Xeon).", "rev-vdW-DF2 test for spin in VASP, 3 runs (48 atoms): 1,075 to 5,459 s each on 16 vCPUs (AMD EPYC, Intel Xeon).", "rev-vdW-DF2 relaxation of a molecule, and its single points in four functionals, in VASP, 2 runs (2 atoms): 132 to 291 s each on 16 vCPUs (AMD EPYC, Intel Xeon)."]}